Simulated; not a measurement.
{"film": "amorphous In₂O₃", "defect": "one F in place of an O", "series": "F atoms in place of O in amorphous In₂O₃, from site to site", "method": "Plane-wave PAW DFT in our DFT code, at the one k-point (¼, ¼, ¼) and at the film's own fixed lattice. r²SCAN found the structures, with the middle of a smooth cutoff at 330 eV in the searches and then at 540 eV. HSE06, DD-PBE0 and HISS are single points at those structures, at 510 eV. DD-PBE0 has 1/ε∞ = 0.243 of exact exchange, by the film's calculated ε∞, and HISS is a double range-separated hybrid. An even number of electrons was relaxed without spin, and then tested for a lower magnetic state in r²SCAN, but not in the hybrids. \"HSE06, relaxed\" is no single point, but has each structure converged again in HSE06. At each charge DFT relaxed starting structures about the site. Where a first round of those gave a form of the wanted sort, with an even number of electrons, a learned potential proposed more. The lowest form of that sort was taken, which needn't be the lowest in the cell. Where hops were searched, it then settled, step by step, into any lower minimum that it reaches with its charge kept, either over less than 0.2 eV or, if that minimum is no hop away, by a way no higher than its lowest hop. The film wasn't annealed about it. At +1 it's the ion F⁻ at the chosen O's site, or within 2.5 Å of it. At −1, r²SCAN searched for a form that traps two further electrons on metals, of which one lies within 4.2 Å of that site or of the ion. Where there is none, or the level (+1/−1) lies over the conduction edge, it's a shallow donor as far as this search shows, and any such trap is at most metastable. Its starts had the ion at or beside its site, so that form and level are for an ion that has had no time to diffuse away. Parting into a neutral vacancy and a distant ion is often lower, and is estimated apart, where both were calculated. That adds the vacancy's formation energy to that of the added ion that is its cell's lowest in r²SCAN, with no interaction or barrier. Charge 0 wasn't searched, since all three traps of one electron that we tested gave it to the band in a larger cell. A formation energy has the Fermi level at the same method's conduction edge, counts F from ½F₂ and O from ½O₂ at rest, and has Kumagai and Oba's correction for a charge's images. A level (q/q′) is the Fermi level at which those charges' lowest forms tie. Unless they say otherwise, levels are counted from the same method's conduction edge in the perfect cell, with its atoms at rest, so a positive one is in the band. The valence edge is that cell's highest filled level, and a level under it means that the holes would rather be in the band. Two charges' forms may lie at different places, and what is calculated from both then includes the energy of that move. The edges are from a 2×2×2 mesh through Γ. Electrons that spread over more than a quarter of the atoms are the band's, and give no value. Atoms' charges and spins, lengths and harmonic wavenumbers are r²SCAN's, the last with all but the defect's own atoms held. A free energy adds the ideal gases, those atoms' modes and an O₂'s spin states, less the chosen O's three modes for each O of the film that those atoms include or replace, and no other change in the film's vibrations or edges. To see whether the glass itself had relaxed, each of r²SCAN's forms was undone and relaxed, which can miss a gain. A form one hop away wasn't, and may include one. It's the end of a hop that was recorded, and others may end lower. In, Ga and Zn count as bonded to O, F or N within 2.65, 2.35 and 2.5 Å, and to Cl within 0.35 more. Two anions are bonded within 2.1 Å, or 2.3 with Cl. A metal's count of O leaves out an added O₂. Its bond to O is broken or made if it passes that length by 0.15 Å on both sides. Coordinates are in Å from the middle of the defect's anions, or from the O that has most of a lone hole, as are a form's distances to the chosen site and to other forms. The film's change leaves out any atom that is added or taken out, with its bonds.", "film's_making": "The film is modelled by 7 cubic, periodic and stoichiometric cells of 180 atoms, with no surface and no hydrogen of their own. A learned potential cooled each from a melt, at 30 K/ps from 1,900 to 700 K, at no pressure. Most compositions were cooled more slowly, but those like this one then tend to crystallise. 5 more of this film's cells were dropped for beginning to crystallise. r²SCAN relaxed the cells to zero pressure, though a cube keeps a shear stress of about 1 GPa, and aged them: it put a vacancy (neutral, and +2) or a proton at each O, or a hydride beside each metal atom, relaxed, undid that and relaxed again, and kept any form that was over 0.04 eV lower with no O–O or metal–metal bond. A wider search can still find lower ones. A sputtered or ALD film isn't made so, and its structure may differ.", "known_errors": "At 30 sites of ten such defects in three compositions, r²SCAN's search was repeated with up to twice the starts and other random shakes. Of their 55 forms, 51 kept their energy within 0.05 eV. The other four differed by 0.3 to 0.5 eV (20 to 35% of r²SCAN's mean gap), two each way, so a search can miss a lower form. The two that fell were among the five traps beside F or Cl, so the level (+1/−1) may well be too high, there by 0.15 eV. In cells four times as large, relaxed again in r²SCAN at the lower cutoff and with no new search, 55 formation energies moved by 0.13 eV, and 39 levels by 0.12 (root mean squares; both about 9% of that gap). Those of charged added O, of two holes and of two trapped electrons moved by up to 0.5. At the same structures, 16 r²SCAN levels differed in VASP by 0.04 eV, and 47 formation energies by 0.08 (root mean squares; 3 and 6% of that gap). From each method's conduction edge, 27 two-electron levels of added O, and of N, F or Cl in an O's place, lay on average 0.60 eV higher in r²SCAN than in the RPA with G₀W₀'s edge, and 0.42 higher in HSE06 (20 and 14% of G₀W₀'s gap). DD-PBE0's and HISS's differed from the RPA's by 2 and 4% of it (root mean squares).", "lab_check": "No energy or level of this defect in an amorphous film was compared with a measurement, so those and their trends with composition are unchecked. In crystals, the enthalpies of making ZnF₂ and GaF₃ from their metals' oxides and F₂, with O₂ given off, were compared with measured ones, at 298 K and with r²SCAN's harmonic modes. HSE06's were 2.5% off (0.05 eV for each F; a root mean square), within our bar of 0.2 eV, r²SCAN's and DD-PBE0's 3%, and HISS's 6%. In crystalline In₂O₃ and ZnO, r²SCAN's search found no form that traps further electrons. That agrees with measured films of In₂O₃ and (Mg,Zn)O, in which F is a shallow donor, though most of their F gives no carrier. HSE06's gap of amorphous InGaZnO₄ is 21% under measured ones, and DD-PBE0's and HISS's are 8 to 9% over.", "cell": {"atoms": "In72 O108", "side_Å": 13.46, "film's_density_g/cm³": 6.77}, "site": "cell 1, site 159 (In4), an O that was chosen at random, apart from its cell's others, though its defect then led to a lower form of the cell", "that_O_in_the_perfect_film": {"its_metals_(and_how_many_O_each_has)": "In at 2.13 Å (5 O), In at 2.14 Å (5 O), In at 2.31 Å (5 O), In at 2.34 Å (5 O)", "Bader_charge_e": -1.25, "electron's_potential_energy_over_the_mean_at_O_eV": -0.62, "atoms_within_3.5_Å_of_it_xyz": "O 0.00 0.00 0.00; In 0.45 -0.45 -2.04; In -1.13 1.81 0.10; In -0.72 -1.95 1.01; In 2.20 0.66 0.43; O 1.64 1.64 -1.48; O 1.37 1.46 2.10; O -2.11 -1.99 -0.51; O 0.24 -1.21 2.70; O -2.91 1.02 -0.92; O 2.98 -1.23 0.17; O 0.31 -2.49 -2.20"}, "cell's_gap_eV": {"r²SCAN": 1.09}, "calculated_static_permittivity_in_the_correction": 15.9, "charges": [{"charge": "+1", "starting_structures": "27, of which 1 went to another place or bonding", "it_is": "a fluoride ion", "its_anions": [{"atom": "F", "its_metals_(and_how_many_O_each_has)": "In at 2.19 Å (4 O), In at 2.26 Å (5 O), In at 2.37 Å (4 O)", "Bader_charge_e": -0.79}], "from_the_chosen_site_Å": 0.24, "film's_change": {"furthest_move": "O by 0.67 Å", "move_over_0.5_Å": "2 O", "bonds_made": "2 In–O"}, "its_own_atoms'_wavenumbers_cm⁻¹": [322, 290, 201], "formation_energy_eV": {"r²SCAN": -1.39}, "of_which_the_images'_correction_in_r²SCAN_eV": 0.07, "to_add_for_a_free_energy_eV": {"against": "1 bar of F₂ and 0.2 bar of O₂"}}, {"charge": "−1", "starting_structures": "39, of which 27 shared their charge with a band, or had no bond to hold it", "it_is": "a fluoride ion, with two electrons trapped near it", "its_anions": [{"atom": "F", "its_metals_(and_how_many_O_each_has)": "In at 2.22 Å (5 O), In at 2.35 Å (4 O), In at 2.39 Å (5 O), In at 2.58 Å (5 O)", "Bader_charge_e": -0.81}], "trapped_electrons": {"of_the_highest_filled_level": "In with 4 O has 25% (and gains 0.81 e), In with 5 O has 6% (and gains 0.07 e)", "closest_of_those_metals": "In–In at 3.26 Å, against 3.49 in the perfect film"}, "from_the_chosen_site_Å": 2.22, "film's_change": {"furthest_move": "O by 1.12 Å", "move_over_0.5_Å": "5 O and 2 In", "bonds_broken": "5 In–O", "bonds_made": "5 In–O"}, "atoms_within_3.5_Å_xyz": "F 0.00 0.00 0.00; In 0.48 1.73 -1.31; In 0.73 -2.18 -0.49; In 1.49 0.44 1.81; In -1.58 -1.08 1.72; O 1.86 -1.49 1.07; O -2.67 -0.36 -0.03; O 2.45 1.30 -0.04; O -0.39 0.16 2.78; O -1.29 0.90 -2.46; O -1.25 2.73 -0.40; O -0.79 -2.82 0.85; O -0.31 -1.98 -2.32; O 1.06 2.47 1.97; In -2.30 -0.93 -2.41; In -2.89 1.62 -1.01", "its_own_atoms'_wavenumbers_cm⁻¹": [312, 270, 209], "trapped_electrons'_Kohn–Sham_level_from_the_conduction_edge_eV": {"r²SCAN": -0.12}, "formation_energy_eV": {"r²SCAN": -0.04}, "of_which_the_images'_correction_in_r²SCAN_eV": 0.06, "to_add_for_a_free_energy_eV": {"against": "1 bar of F₂ and 0.2 bar of O₂"}}], "between_the_charges'_forms_in_r²SCAN_Å": {"+1 and −1": 2.2}, "levels_from_the_conduction_edge_eV": {"(+1/−1)": {"r²SCAN": 0.67}}, "stablest_of_these_charges_at_the_conduction_edge,_before_any_hop": {"r²SCAN": "+1"}, "those_methods_agree_on_it": true, "notes": ["Adding this defect and undoing it lowered the cell by 0.28 eV in r²SCAN, so the search began again from the lower cell, in which the chosen O may have moved, and all values are counted from that.", "At charge −1 the ion lies 2.2 Å from its site, so that form may be better seen as an added ion near a neutral vacancy.", "At charge −1, in r²SCAN, the highest filled level lies over the conduction edge or within 0.3 eV of it, so in a larger cell the band may take its electrons.", "At charge +1, r²SCAN's search also reached a form that is 0.11 eV lower, but isn't counted, as it has another place or bonding.", "In r²SCAN, HSE06, DD-PBE0, HISS and relaxed HSE06 it's a shallow donor here, unless the ion can leave its site behind, and this form at −1 is at most metastable.", "HSE06's relaxation of the perfect film moved an atom by 0.7 Å, so its formation energies may include a change of the film's own."], "note_on_the_runs": "A run of rough relaxations has up to four, with the time of all and the steps of the longest.", "run_times": ["rough r²SCAN relaxations of a search, in our DFT code, 65 runs (180 atoms): 102 to 4,921 s each on 4 vCPUs (AMD EPYC, Intel Xeon).", "relaxations with a learned potential, and not DFT, 2 runs (180 atoms): 4 to 9 s each on one shared H100.", "r²SCAN relaxation and single point, in our DFT code, 5 runs (180 atoms): 232 to 746 s each on 8 vCPUs (AMD EPYC, Intel Xeon).", "single points in HSE06, DD-PBE0, HISS, with the search for lower states, in our DFT code, 3 runs (180 atoms): 42 to 63 s each on one H100.", "HSE06 relaxation and single point, in our DFT code, 3 runs (180 atoms): 23 to 37 s each on one H100.", "r²SCAN force constants by finite differences, in our DFT code, 3 runs (180 atoms): 219 to 311 s each on 8 vCPUs (AMD EPYC).", "the molecule F₂ in each method, with its modes, in our DFT code (2 atoms): 136 s on 8 vCPUs (AMD EPYC).", "the molecule O₂ in each method, in our DFT code (2 atoms): 53 s on one H200.", "rough r²SCAN relaxations of a search, in our DFT code (180 atoms): 10 s on one H200.", "single points in r²SCAN, HSE06, DD-PBE0, HISS, with the search for lower states, in our DFT code (180 atoms): 143 s on one H100.", "single points in HSE06, with the search for lower states, in our DFT code (180 atoms): 42 s on one H100.", "r²SCAN relaxation and single point, in our DFT code (180 atoms): 13 s on one H200."]}